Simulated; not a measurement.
{"material": "amorphous Sr₀.₇P₀.₃O₀.₈₈N₀.₃₈ on GaN", "family": "amorphous insulators on GaN and silicon carbide", "design": {"channel": "GaN", "host": "Sr", "guest": "P", "share": 0.3, "nitrogen": 0.3}, "what": "one cell of amorphous Sr₀.₇P₀.₃O₀.₈₈N₀.₃₈", "formula": "Sr33N18O41P14", "method": "Quenched from the melt with the learned potential PET-MAD, which also gave the vibrations, and relaxed with its cell in r²SCAN (our DFT code). The gap with vibrations is from one snapshot, so its difference from the gap at rest is noisy. A gap is at Γ. It passes over one filled level for every 20 anions, and up to as many empty ones that are spread over fewer than ten atoms. The optical permittivity is from r²SCAN in VASP.", "check_against_measurements": {"summary": "Barriers for holes were compared with 18 photoemission values from three groups, mostly of simple oxides on GaN. A change of insulator within one group's values was 0.63 eV off, against 1.03 eV for predicting no change, but among the metal oxides alone it was hardly better than predicting no change. Barriers for electrons failed the same check (1.6 eV off, no better than no change), and oxynitrides, the interface's own dipole and the other properties are unchecked.", "properties": {"barrier for holes": {"bar": "missed, with an error in a change of 0.63 eV, where 0.5 was allowed and predicting no change gives 1.03", "least_change_taken_as_resolved": "0.65 eV"}}, "failed": {"barrier for electrons": "an error in a change of 1.63 eV, against a bar of 0.50 and 1.60 for predicting no change"}}, "known_limit": "Against 12 measured cases on GaN and SiC, ten of this method's conduction edges were within about 0.8 eV, as often high as low. MgO's was about 3 eV too low, and that of an oxide of Al and Ti 1.5 eV too high. So a change in the barrier for electrons between insulators was no better than predicting none.", "caveats": ["By our own rule, a cell is partly crystallised if its cations' strongest Bragg peak is over half a perfect crystal's. Glassy ones have 0.15 to 0.4 of it, and some lie between.", "The hybrid's gaps of these glasses can miss those of real films by about 2 eV either way. Silica's is 9.9 eV against a measured 8.9 (Afanas'ev and Stesmans, 2000), and MgO's barriers on GaN are 2.3 eV for holes and 0.1 for electrons, against a measured 1.2 and 2.8 (Supardan and colleagues, 2019)."], "quench_ps": 14.4, "partly_crystallised": false, "density_g_cm3": 3.931, "optical_permittivity_zz": 3.133, "gap_ev": {"r2scan": 2.765, "hse06": 3.663, "dielectric_dependent_pbe0": 4.944, "dielectric_dependent_pbe0_with_vibrations": 4.627}, "cations": {"P": {"anions_around": 3.929, "median_bond_angstrom": 1.579}, "Sr": {"anions_around": 6.0, "median_bond_angstrom": 2.588}}, "largest_force_left_ev_angstrom": 0.057, "structure_from_learned_potential": {"lattice_angstrom": [[12.218, 0.0, 0.0], [0.0, 12.218, 0.0], [0.0, 0.0, 12.218]], "sites_fractional": [["P", 0.5613, 0.1861, 0.3117], ["O", 0.5627, 0.9313, 0.8725], ["O", 0.7625, 0.7224, 0.1161], ["P", 0.9643, 0.1365, 0.545], ["Sr", 0.4002, 0.4343, 0.9301], ["O", 0.0064, 0.7193, 0.0188], ["N", 0.7143, 0.8518, 0.2815], ["Sr", 0.7055, 0.6218, 0.3344], ["O", 0.7253, 0.498, 0.1695], ["O", 0.9554, 0.8634, 0.581], ["O", 0.872, 0.5695, 0.6978], ["O", 0.6366, 0.1783, 0.7345], ["O", 0.5532, 0.9028, 0.594], ["N", 0.9853, 0.0607, 0.6543], ["Sr", 0.5744, 0.1246, 0.9116], ["P", 0.9212, 0.9424, 0.6791], ["Sr", 0.1265, 0.5918, 0.9335], ["O", 0.4574, 0.4498, 0.1147], ["P", 0.2276, 0.4747, 0.7042], ["Sr", 0.5566, 0.3504, 0.7245], ["O", 0.2267, 0.1885, 0.2947], ["P", 0.3392, 0.6219, 0.75], ["Sr", 0.709, 0.0414, 0.2044], ["Sr", 0.3579, 0.2736, 0.173], ["Sr", 0.6418, 0.3404, 0.1151], ["Sr", 0.4124, 0.6036, 0.2394], ["O", 0.533, 0.163, 0.1857], ["Sr", 0.2416, 0.6123, 0.4889], ["N", 0.1699, 0.407, 0.7946], ["O", 0.6663, 0.7577, 0.9043], ["N", 0.2883, 0.8428, 0.8834], ["O", 0.1759, 0.9591, 0.0966], ["Sr", 0.3648, 0.9404, 0.1007], ["P", 0.3464, 0.7477, 0.9471], ["N", 0.4715, 0.7758, 0.9907], ["Sr", 0.3909, 0.9074, 0.7045], ["O", 0.6785, 0.2414, 0.3019], ["N", 0.7615, 0.155, 0.0064], ["N", 0.1327, 0.889, 0.3435], ["Sr", 0.9055, 0.5715, 0.1395], ["P", 0.5812, 0.8387, 0.9582], ["O", 0.3565, 0.4425, 0.4024], ["P", 0.788, 0.5601, 0.597], ["Sr", 0.0568, 0.3065, 0.9237], ["Sr", 0.0122, 0.7082, 0.6895], ["Sr", 0.6803, 0.8114, 0.7048], ["O", 0.2211, 0.1351, 0.8642], ["Sr", 0.6062, 0.5921, 0.0327], ["N", 0.7231, 0.6665, 0.5682], ["O", 0.5095, 0.6508, 0.4018], ["Sr", 0.7366, 0.3369, 0.4671], ["Sr", 0.5314, 0.8476, 0.4035], ["P", 0.248, 0.8319, 0.3614], ["O", 0.9136, 0.3224, 0.7877], ["Sr", 0.3547, 0.0887, 0.4191], ["O", 0.3583, 0.2732, 0.5193], ["N", 0.3661, 0.4934, 0.7113], ["O", 0.2754, 0.8153, 0.4867], ["O", 0.2879, 0.7096, 0.0573], ["O", 0.3964, 0.2407, 0.8382], ["N", 0.9018, 0.0195, 0.1257], ["O", 0.03, 0.4675, 0.3786], ["N", 0.5622, 0.0797, 0.3837], ["N", 0.3545, 0.6287, 0.8805], ["N", 0.4711, 0.2795, 0.3414], ["O", 0.9736, 0.0685, 0.439], ["N", 0.8572, 0.5031, 0.4932], ["O", 0.3819, 0.1188, 0.0011], ["O", 0.7102, 0.4612, 0.635], ["Sr", 0.9053, 0.8418, 0.3854], ["N", 0.9497, 0.8871, 0.792], ["Sr", 0.8308, 0.156, 0.7807], ["Sr", 0.647, 0.0671, 0.5728], ["Sr", 0.1265, 0.7812, 0.1562], ["O", 0.2663, 0.2875, 0.9934], ["Sr", 0.9918, 0.4004, 0.6349], ["Sr", 0.8584, 0.8353, 0.9812], ["O", 0.2893, 0.0455, 0.6025], ["O", 0.7965, 0.9688, 0.663], ["O", 0.6099, 0.4196, 0.9087], ["O", 0.9772, 0.4715, 0.9841], ["O", 0.0364, 0.6201, 0.5141], ["O", 0.1944, 0.4351, 0.5868], ["O", 0.4071, 0.7038, 0.683], ["P", 0.4302, 0.3477, 0.4452], ["Sr", 0.2416, 0.2149, 0.6759], ["O", 0.853, 0.198, 0.5533], ["N", 0.2069, 0.6143, 0.7127], ["Sr", 0.0891, 0.0602, 0.235], ["N", 0.918, 0.6485, 0.3337], ["P", 0.3145, 0.193, 0.9245], ["O", 0.5746, 0.7191, 0.192], ["Sr", 0.1688, 0.331, 0.4097], ["P", 0.8744, 0.1009, 0.0322], ["Sr", 0.8131, 0.4591, 0.8636], ["P", 0.9608, 0.5661, 0.4227], ["N", 0.6369, 0.8889, 0.0716], ["O", 0.3481, 0.8979, 0.3111], ["O", 0.2525, 0.7128, 0.3104], ["O", 0.0592, 0.223, 0.5474], ["P", 0.6736, 0.7985, 0.1706], ["Sr", 0.1225, 0.9633, 0.9116], ["O", 0.967, 0.1223, 0.9483], ["Sr", 0.5312, 0.5843, 0.5708], ["Sr", 0.1333, 0.9551, 0.5369], ["O", 0.5309, 0.387, 0.5124]]}, "structure_after_r2scan": {"lattice_angstrom": [[11.779, 0.169, -0.305], [0.169, 12.649, 0.216], [-0.305, 0.216, 12.015]], "sites_fractional": [["P", 0.5819, 0.1808, 0.3024], ["O", 0.5707, 0.9345, 0.838], ["O", 0.72, 0.6957, 0.1058], ["P", 0.9715, 0.1581, 0.5549], ["Sr", 0.3843, 0.4113, 0.9313], ["O", 0.9813, 0.7005, 0.0177], ["N", 0.6927, 0.8325, 0.2632], ["Sr", 0.7091, 0.6256, 0.3409], ["O", 0.7428, 0.4617, 0.2437], ["O", 0.9606, 0.8837, 0.5872], ["O", 0.8998, 0.5898, 0.7053], ["O", 0.633, 0.1849, 0.742], ["O", 0.5457, 0.9047, 0.584], ["N", 0.9857, 0.0724, 0.6628], ["Sr", 0.5733, 0.1082, 0.9132], ["P", 0.9116, 0.9626, 0.6742], ["Sr", 0.1179, 0.5882, 0.9369], ["O", 0.4501, 0.4585, 0.1144], ["P", 0.2389, 0.4635, 0.7126], ["Sr", 0.586, 0.3631, 0.7321], ["O", 0.2273, 0.1916, 0.2996], ["P", 0.3442, 0.6094, 0.7534], ["Sr", 0.7038, 0.02, 0.1942], ["Sr", 0.3621, 0.2979, 0.2005], ["Sr", 0.6467, 0.3513, 0.1219], ["Sr", 0.3988, 0.6007, 0.2443], ["O", 0.535, 0.1858, 0.1751], ["Sr", 0.2334, 0.6112, 0.4916], ["N", 0.1857, 0.3999, 0.8096], ["O", 0.6339, 0.7499, 0.8823], ["N", 0.2159, 0.7975, 0.8405], ["O", 0.18, 0.9471, 0.0868], ["Sr", 0.3731, 0.9103, 0.1136], ["P", 0.3126, 0.7469, 0.923], ["N", 0.4279, 0.818, 0.9324], ["Sr", 0.3851, 0.887, 0.6951], ["O", 0.711, 0.2059, 0.291], ["N", 0.766, 0.127, 0.0044], ["N", 0.1149, 0.8937, 0.3424], ["Sr", 0.8938, 0.5619, 0.1453], ["P", 0.5592, 0.843, 0.9254], ["O", 0.3617, 0.4183, 0.3849], ["P", 0.8089, 0.5793, 0.6025], ["Sr", 0.0651, 0.301, 0.94], ["Sr", 0.0402, 0.7347, 0.7029], ["Sr", 0.6972, 0.8275, 0.6943], ["O", 0.2145, 0.1376, 0.8671], ["Sr", 0.5563, 0.6, 0.002], ["N", 0.7374, 0.6821, 0.5626], ["O", 0.5067, 0.648, 0.4012], ["Sr", 0.7452, 0.3562, 0.416], ["Sr", 0.5311, 0.8405, 0.4022], ["P", 0.2343, 0.8349, 0.3681], ["O", 0.9093, 0.3274, 0.8055], ["Sr", 0.3577, 0.0812, 0.4159], ["O", 0.392, 0.2586, 0.5157], ["N", 0.3828, 0.485, 0.7271], ["O", 0.2617, 0.8136, 0.4966], ["O", 0.2769, 0.7214, 0.0462], ["O", 0.4018, 0.2274, 0.8599], ["N", 0.9059, 0.9743, 0.1188], ["O", 0.066, 0.4993, 0.4033], ["N", 0.561, 0.0714, 0.3629], ["N", 0.3581, 0.6246, 0.8867], ["N", 0.5278, 0.29, 0.352], ["O", 0.9793, 0.1031, 0.4442], ["N", 0.8749, 0.5205, 0.4997], ["O", 0.3831, 0.0784, 0.9981], ["O", 0.7313, 0.4879, 0.65], ["Sr", 0.9098, 0.8292, 0.3935], ["N", 0.9174, 0.908, 0.7953], ["Sr", 0.8321, 0.1629, 0.7878], ["Sr", 0.612, 0.081, 0.576], ["Sr", 0.1009, 0.7881, 0.1519], ["O", 0.2778, 0.256, 0.0197], ["Sr", 0.9903, 0.3954, 0.6465], ["Sr", 0.8356, 0.8254, 0.9764], ["O", 0.3008, 0.0462, 0.6048], ["O", 0.7877, 0.9926, 0.6301], ["O", 0.6263, 0.4356, 0.9224], ["O", 0.989, 0.4617, 0.006], ["O", 0.0344, 0.6628, 0.5117], ["O", 0.21, 0.4199, 0.5956], ["O", 0.4072, 0.6891, 0.682], ["P", 0.4546, 0.3425, 0.4461], ["Sr", 0.2685, 0.2119, 0.6816], ["O", 0.8661, 0.2329, 0.5612], ["N", 0.2094, 0.5951, 0.7091], ["Sr", 0.0996, 0.0588, 0.2147], ["N", 0.9233, 0.6521, 0.3218], ["P", 0.3178, 0.1712, 0.9391], ["O", 0.5241, 0.7313, 0.1647], ["Sr", 0.1702, 0.3286, 0.4176], ["P", 0.8828, 0.0725, 0.0378], ["Sr", 0.8248, 0.4779, 0.8668], ["P", 0.973, 0.5864, 0.4277], ["N", 0.6166, 0.8792, 0.0472], ["O", 0.3368, 0.9011, 0.3241], ["O", 0.2437, 0.7236, 0.3124], ["O", 0.0782, 0.2298, 0.5695], ["P", 0.6416, 0.7862, 0.1521], ["Sr", 0.1132, 0.97, 0.8996], ["O", 0.9885, 0.1222, 0.9877], ["Sr", 0.5459, 0.5893, 0.5789], ["Sr", 0.1302, 0.9752, 0.5332], ["O", 0.5391, 0.4017, 0.522]]}, "run_times": ["r²SCAN and HSE06 on the channel's crystal in our DFT code (4 atoms): 11 s on 16 vCPUs (Intel Xeon).", "melt, quench and vibrations of the glass with PET-MAD, 6 runs (106 atoms): 1,829 to 1,896 s each on 4 vCPUs (AMD EPYC).", "r²SCAN relaxation of the glass in our DFT code, 6 runs (106 atoms): 182 to 665 s each on 16 vCPUs (AMD EPYC, Intel Xeon).", "levels of the glass in our DFT code, once with HSE06 and twice with dielectric-dependent PBE0, 6 runs (106 atoms): 211 to 409 s each on 16 vCPUs (AMD EPYC, Intel Xeon).", "melt and quench of the insulator on the channel with PET-MAD, 10 runs (289 atoms): 695 to 4,413 s each on 16 vCPUs (AMD EPYC, Intel Xeon).", "r²SCAN relaxation of the stack in our DFT code, 10 runs (379 atoms): 596 to 2,783 s each on 16 vCPUs (AMD EPYC, Intel Xeon)."]}